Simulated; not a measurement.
{"material": "amorphous Sc₂O₃", "defect": "Zr in place of Sc", "method": "These results are calculated by density functional theory, in the hybrid HSE06 unless a key names another functional. The film is modelled by 6 periodic cells, with no surface, which were chosen from 11 for a low energy and a wide gap. First the learned potential PET-MAD-S 1.6 quenched them from the melt at about 300 K/ps, with springs to keep hot anions from pairing. r²SCAN then aged each by keeping whichever of over 100 local disturbances lowered it, and r²SCAN+rVV10 relaxed it to zero stress. Plain r²SCAN then relaxed its atoms once more. Each site is a random Sc atom of a cell. The film only relaxes about the defect, and isn't melted or annealed with it, so an impurity that was there during growth may be bonded otherwise. Our plane-wave PAW DFT code relaxed each charge at fixed volume and spin, first in r²SCAN (500 eV) from distorted starts and from the neighbouring charges' structures, and then in HSE06 (450 eV) from the best of those, at Γ. Spin–orbit coupling and zero-point motion are left out. Charged cells have Kumagai and Oba's correction, and vertical levels that of Gake et al., both in our own code, with the film's dielectric constants from perturbation theory in r²SCAN, at Γ in one to three of its cells.", "known_error": "In our tests, mostly on vacancies, H and main-group guests in oxides and nitrides, a site's thermodynamic level in HSE06 moved by 0.05 eV in VASP at the same structures (root mean square), by 0.2 in a cell four times as large, and by 0.2 with 60% more starts, which moved a mean of six sites by 0.1. Most hardly moved, and a few by 1 eV or more. Those starts moved HSE06's vertical levels by 0.4 eV, and formation energies in both HSE06 and r²SCAN by 0.2, apart from two sites in Si₃N₄. Where we compared them, HSE06's gaps of such cells lay from about 1.5 eV under measured ones (SiO₂ and AlN) to about 1 over (Nb₂O₅), so whether a level near an edge is in a real film's gap isn't settled.", "check_against_measurements": "In HSE06, eleven vertical levels in amorphous oxides were 0.9 eV from measured absorption, photoemission and detrapping energies (root mean square), which misses our bar of 0.6, though an absorption also has the attraction that these leave out. The error in a change was 1.2 eV, against 2.1 for predicting none. HSE06's thermodynamic levels in two silicate glasses failed against redox potentials in melts: under 80% of pairs were in order, and changes were worse than predicting none. A melt compensates each charge and these cells don't, and the errors follow the defect's charge, by about 1 eV for each unit.", "definitions": "A level is the Fermi level at which two relaxed charges are equal in energy, whatever barrier lies between them. A vertical level keeps the atoms of its first charge, and has no attraction between electron and hole. Each method's edges are its own highest filled and lowest empty levels of the same cell with nothing added. They can be tail states, and they and the film's own traps can lie on the miscoordinated atoms that a fast quench leaves. U is the level at which a charge gains an electron less that at which it loses one. It is given only at sites where every carrier is on or beside the defect, and the spin on the Zr changes in both steps with no bond between anions made or broken, so its mean needn't be the difference of the mean levels. A carrier counts as spread if under about half of it lies in a sphere of 15 atoms' volume. So small a cell can't hold a shallow, hydrogen-like state. A state with no unpaired electron is spin-restricted. Each method has its own state of each charge, which is the lowest that it found, except that one with a spread carrier has to be 0.7 eV lower to count, and one with a carrier trapped elsewhere 0.5 eV. Charges that weren't tried can be lower, as the film itself can trap further carriers. A bond is any contact within 0.45 Å of the covalent radii's sum that no third atom bridges at over 80°. Formation energies have the Fermi level at the method's own valence edge, and exchange atoms with ω-Zr and hcp Sc. They leave out what the glass itself gained, where undoing the defect shows a gain. If the Zr held all the change, its formal valence would be the charge plus 3. An atom's spin or share is that in its Voronoi cell.", "charges_tried": ["+1", "0", "−1"], "site": "4 of 6", "place_angstrom": [2.7, 3.39, 2.0], "bonds_of_the_Sc_that_was_there_in_r2scan": "O at 2.09, O at 2.10, O at 2.13, O at 2.15, O at 2.17, O at 2.24 Å", "the_host_cells_atoms_by_number_of_bonds_in_r2scan": {"O": {"3": 13, "4": 43, "5": 7}, "Sc": {"5": 8, "6": 32, "7": 2}}, "structure_before_relaxing_made_from_the_r2scan_host": {"lattice_angstrom": [[11.027, -0.122, -0.189], [-0.12, 10.62, 0.17], [-0.19, 0.171, 10.776]], "positions_angstrom": {"O1": [2.89, 3.08, 10.77], "O2": [1.71, 7.63, 6.31], "O3": [9.1, 9.19, 2.52], "O4": [2.95, 7.36, 9.34], "O5": [10.65, 0.15, 7.75], "O6": [8.34, 1.77, 1.38], "O7": [5.42, 10.42, 2.35], "O8": [5.38, 1.63, 0.07], "O9": [8.6, 3.64, 9.01], "O10": [4.48, 5.34, 0.27], "O11": [9.45, 4.36, 0.92], "O12": [4.14, 10.11, 10.25], "O13": [6.62, 3.95, 1.01], "O14": [6.63, 7.41, 5.62], "O15": [5.94, 8.07, 9.3], "O16": [0.76, 5.6, 4.47], "O17": [7.19, 2.51, 3.78], "O18": [2.58, 1.16, 2.16], "O19": [5.64, 10.41, 7.6], "O20": [5.43, 2.51, 8.28], "O21": [4.78, 2.36, 5.37], "O22": [0.58, 3.05, 1.67], "O23": [3.97, 7.84, 4.57], "O24": [7.42, 6.65, 0.58], "O25": [2.36, 10.09, 7.26], "O26": [10.72, 2.45, 6.21], "O27": [9.4, 1.03, 9.89], "O28": [2.3, 2.55, 6.88], "O29": [0.96, 5.65, 10.34], "O30": [1.84, 0.39, 9.85], "O31": [2.12, 5.39, 2.17], "O32": [0.4, 8.61, 9.09], "O33": [4.26, 7.55, 1.46], "O34": [9.73, 8.74, -0.01], "O35": [9.16, 7.34, 4.22], "O36": [3.1, 5.13, 5.84], "O37": [6.96, 10.06, 10.73], "O38": [10.52, 9.24, 5.62], "O39": [3.54, 4.68, 8.58], "O40": [1.35, 8.22, 3.77], "O41": [11.09, 0.06, 1.25], "O42": [9.83, 6.76, 6.66], "O43": [10.41, 6.72, 1.72], "O44": [6.25, 4.98, 9.05], "O45": [6.51, 7.95, 2.59], "O46": [0.88, 5.03, 7.56], "O47": [1.72, 0.42, 4.64], "O48": [4.54, 7.12, 7.3], "O49": [4.6, 2.7, 2.71], "O50": [0.0, 3.03, 9.31], "O51": [5.93, 4.58, 6.08], "O52": [9.88, 0.93, 3.95], "O53": [4.34, 10.42, 4.97], "O54": [9.8, 3.81, 3.63], "O55": [8.12, 8.81, 7.96], "O56": [1.45, 8.19, 0.75], "O57": [7.37, 5.39, 3.35], "O58": [1.94, 3.0, 3.96], "O59": [8.65, 4.44, 6.41], "O60": [4.61, 5.44, 3.57], "O61": [9.11, 6.43, 9.35], "O62": [7.87, 1.87, 6.7], "O63": [7.07, 10.08, 5.03], "Sc64": [2.46, 9.35, 9.08], "Sc65": [-0.14, 10.44, 10.15], "Sc66": [5.54, 8.98, 0.95], "Sc67": [8.99, 9.73, 4.45], "Sc68": [4.95, 6.31, 5.55], "Sc69": [5.68, 6.03, 1.89], "Sc70": [2.48, 6.34, 7.51], "Sc71": [3.37, 0.88, 0.34], "Sc72": [5.64, 3.76, 4.16], "Sc73": [1.22, 3.93, 5.71], "Sc74": [6.25, 1.68, 1.88], "Sc75": [0.05, 4.94, 2.54], "Sc76": [2.6, 6.38, 3.9], "Sc77": [10.13, 2.63, 0.06], "Sc78": [8.93, -0.09, 0.85], "Sc79": [6.15, 0.87, 5.85], "Sc80": [5.58, 9.08, 4.0], "Sc81": [7.86, 8.22, 9.87], "Sc82": [9.63, 1.86, 7.99], "Sc83": [1.66, 4.04, 9.36], "Sc84": [8.2, 3.71, 2.39], "Sc85": [0.03, 7.37, 5.23], "Sc86": [7.08, 3.67, 7.59], "Sc87": [2.77, 6.6, 0.54], "Sc88": [10.04, 8.7, 7.46], "Sc89": [0.25, 8.77, 2.19], "Sc90": [6.23, 8.53, 7.34], "Sc91": [-0.27, 7.25, 10.59], "Sc92": [9.09, 2.5, 4.99], "Sc93": [2.58, 9.24, 5.36], "Sc94": [3.46, 1.41, 4.06], "Sc95": [4.05, 3.46, 6.97], "Sc96": [4.89, 3.71, 10.18], "Sc97": [5.78, 0.57, 9.27], "Sc98": [9.92, 5.15, 7.85], "Sc99": [8.43, 7.24, 2.36], "Sc100": [8.11, 6.07, 5.29], "Sc101": [7.8, 5.11, 10.37], "Sc102": [4.82, 6.47, 9.22], "Sc103": [1.11, 0.87, 6.58], "Sc104": [0.62, 1.41, 3.02], "Zr105": [2.7, 3.39, 2.0]}}, "gap_in_hse06_ev": 5.51, "gap_in_r2scan_ev": 4.25, "levels": [{"charges": "+1/0", "above_valence_edge_in_hse06_ev": 5.01, "below_conduction_edge_in_hse06_ev": 0.51, "above_valence_edge_in_r2scan_ev": 4.1}, {"charges": "0/−1", "above_valence_edge_in_hse06_ev": 5.24, "below_conduction_edge_in_hse06_ev": 0.28, "above_valence_edge_in_r2scan_ev": 4.29}], "vertical_levels": [{"from_charge": "0", "to_charge": "+1", "above_valence_edge_in_hse06_ev": 4.05, "below_conduction_edge_in_hse06_ev": 1.47}, {"from_charge": "−1", "to_charge": "0", "above_valence_edge_in_hse06_ev": 4.43, "below_conduction_edge_in_hse06_ev": 1.08}], "u_by_charge_in_hse06_ev": {"0": 0.23}, "states_in_hse06": [{"charge": "+1", "unpaired_electrons": 0, "lowest_of_the_charges_tried_at_fermi_levels": "below 5.01 eV", "formation_energy_in_r2scan_ev": -2.52, "correction_included_in_hse06_ev": 0.16, "bonds_of_the_added_Zr": "O at 2.12, O at 2.13, O at 2.15, O at 2.15, O at 2.22, O at 2.23, O at 2.27 Å", "other_minima": [{"uncorrected_energy_over_this_in_hse06_ev": 0.27, "unpaired_electrons": 0}], "unpaired_electrons_tried_in_either_method": [0], "starts": {"HSE06": 2, "r²SCAN": 7}, "largest_force_ev_per_angstrom": 0.011, "relaxed_positions_of_atoms_that_moved_over_0.15_angstrom": {"O1": [2.78, 2.88, 10.67], "O7": [5.37, 10.32, 2.25], "O10": [4.07, 4.77, 0.8], "O15": [6.06, 8.13, 9.22], "O33": [4.67, 7.15, 0.59], "O44": [6.16, 5.04, 9.16], "O45": [6.32, 7.83, 2.55], "O50": [-0.09, 3.14, 9.22], "O56": [1.51, 8.04, 0.83], "Sc66": [5.68, 8.84, 0.8], "Sc69": [5.68, 5.85, 1.87], "Sc76": [2.54, 6.34, 4.03], "Sc102": [4.83, 6.64, 9.26], "Zr105": [2.79, 3.47, 1.89]}}, {"charge": "0", "unpaired_electrons": 1, "carriers": "on or beside the defect", "lowest_of_the_charges_tried_at_fermi_levels": "above 5.01 eV and below 5.24 eV", "formation_energy_in_r2scan_ev": 1.59, "bonds_of_the_added_Zr": "O at 2.18, O at 2.22, O at 2.22, O at 2.23, O at 2.25, O at 2.25, O at 2.29 Å", "atoms_with_most_spin": [{"atom": "Zr105", "spin": 0.45}, {"atom": "Sc83", "spin": 0.11, "from_the_added_atom_angstrom": 3.4, "bonds": "O at 1.96, O at 2.04, O at 2.06, O at 2.12, O at 2.25 Å"}], "unpaired_electrons_tried_in_either_method": [1], "starts": {"HSE06": 1, "r²SCAN": 10}, "largest_force_ev_per_angstrom": 0.033, "relaxed_positions_of_atoms_that_moved_over_0.15_angstrom": {"O1": [2.87, 2.8, 10.56], "O3": [8.95, 9.18, 2.51], "O7": [5.35, 10.32, 2.21], "O10": [4.12, 4.8, 0.7], "O30": [1.89, 0.24, 9.93], "O33": [4.62, 7.18, 0.63], "O45": [6.32, 7.84, 2.56], "O50": [-0.09, 3.16, 9.23], "O56": [1.49, 8.05, 0.83], "Sc66": [5.67, 8.84, 0.79], "Sc69": [5.67, 5.85, 1.84], "Sc71": [3.46, 0.74, 0.37], "Sc87": [2.7, 6.42, 0.51], "Zr105": [2.77, 3.45, 1.83]}}, {"charge": "−1", "unpaired_electrons": 0, "carriers": "on or beside the defect", "lowest_of_the_charges_tried_at_fermi_levels": "above 5.24 eV", "formation_energy_in_r2scan_ev": 5.88, "correction_included_in_hse06_ev": 0.0, "bonds_of_the_added_Zr": "O at 2.16, O at 2.20, O at 2.22, O at 2.24, O at 2.28, O at 2.33, O at 2.36 Å", "other_minima": [{"uncorrected_energy_over_this_in_hse06_ev": -0.07, "unpaired_electrons": 2, "carriers": "some trapped elsewhere in the film"}], "unpaired_electrons_tried_in_either_method": [0, 2], "starts": {"HSE06": 3, "r²SCAN": 14}, "largest_force_ev_per_angstrom": 0.023, "relaxed_positions_of_atoms_that_moved_over_0.15_angstrom": {"O1": [2.92, 2.75, 10.53], "O2": [1.81, 7.57, 6.21], "O3": [8.91, 9.16, 2.52], "O4": [2.85, 7.29, 9.25], "O7": [5.29, 10.33, 2.17], "O9": [8.47, 3.61, 9.17], "O10": [4.18, 4.79, 0.71], "O29": [0.71, 5.73, 10.04], "O30": [1.89, 0.22, 9.97], "O33": [4.58, 7.17, 0.6], "O44": [6.15, 5.04, 9.16], "O45": [6.29, 7.85, 2.57], "O50": [-0.12, 3.17, 9.23], "O56": [1.47, 8.0, 0.84], "O59": [8.71, 4.5, 6.61], "Sc66": [5.65, 8.81, 0.77], "Sc69": [5.64, 5.86, 1.83], "Sc71": [3.5, 0.72, 0.39], "Sc80": [5.5, 9.16, 3.88], "Sc87": [2.62, 6.26, 0.42], "Sc94": [3.38, 1.55, 4.05], "Sc98": [10.08, 5.19, 8.01], "Sc102": [4.78, 6.6, 9.31], "Zr105": [2.72, 3.47, 1.73]}}]}